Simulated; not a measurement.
{"series": "Films of Li (space group Fm-3m) with diffuse faces", "what_changes": "the face and the current's direction", "about": "These values are gathered from the members' own records, and the series may have further members that aren't given here. A pair of members is compared in the methods that have both. The methods disagree on it if two put it in opposite orders, each by more than any stated margin, and it's otherwise too close to tell if one is within that margin. Signs are counted likewise. A percentage is null where the mean size is within the margin. Agreement between methods doesn't show that they're right.", "quantities": [{"quantity": "the resistivity at 10 nm and 295 K, in µΩ cm", "methods_and_checks": ["Plane-wave PAW DFT, on perfect crystals, each at its functional's own 0 K lattice. Each film or square line is a flawless single crystal at 295 K, with the bulk's bands, and with walls that are assumed to scatter every electron diffusely. Grain boundaries, liners, surface states and confinement are left out, so the narrowest widths only show that model's limit. It's solved in the relaxation-time approximation, in which each state takes the transport time of the nearest patch of the Fermi surface in the bulk's full Boltzmann solution for scattering by phonons. A mean is over 192 evenly spread orientations, as for long grains in series. This model passed its lab check on elemental metals' films. With diffuse faces the main method differed from 16 measured rises in resistivity of thin single-crystal films, of 6 elemental metals and nearly all from one laboratory, by 39% on average (12 too low), where our limit for passing is 50%, and gave about half of the one magnet's. It differed from 12 less certain values by a factor of 1.5 on average. An earlier study of this model missed a stricter limit on more films. Lines are unchecked. No compound has a firm check. The indices count a conventional cell whose a, b and c are 4.38, 4.38 and 4.38 Å."], "members": [{"member": "(001), with the current along [110]", "r²SCAN": 12.3, "PBEsol": 13.1, "RPBE": 12.6}, {"member": "(001), with the current at right angles to [110]", "r²SCAN": 12.3, "PBEsol": 13.1, "RPBE": 12.6}, {"member": "(110), with the current along [1-10]", "r²SCAN": 14.8, "PBEsol": 15.7, "RPBE": 15.2}, {"member": "(110), with the current at right angles to [1-10]", "r²SCAN": 13.4, "PBEsol": 14.2, "RPBE": 13.7}, {"member": "(111), with the current along [10-1]", "r²SCAN": 13.7, "PBEsol": 14.6, "RPBE": 14.0}, {"member": "(111), with the current at right angles to [10-1]", "r²SCAN": 13.7, "PBEsol": 14.6, "RPBE": 14.0}], "agreement": {"margin": 0.1, "all methods": {"on_each_member's_sign": {"agree": 6, "disagree": 0}, "on_each_pair's_order": {"agree": 13, "disagree": 0, "too_close_to_tell": 2}}, "PBEsol against r²SCAN": {"on_each_member's_sign": {"agree": 6, "disagree": 0}, "on_each_pair's_order": {"agree": 13, "disagree": 0, "too_close_to_tell": 2}, "mean_difference": 0.85, "mean_absolute_difference_as_percent_of_the_mean_size": 6.4, "mean_absolute_difference_in_changes_between_members_as_percent_of_their_mean_size": 5.3}, "RPBE against r²SCAN": {"on_each_member's_sign": {"agree": 6, "disagree": 0}, "on_each_pair's_order": {"agree": 13, "disagree": 0, "too_close_to_tell": 2}, "mean_difference": 0.317, "mean_absolute_difference_as_percent_of_the_mean_size": 2.4, "mean_absolute_difference_in_changes_between_members_as_percent_of_their_mean_size": 2.9}}}]}